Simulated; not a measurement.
{"step": "cyclo[CH(SiI)CHCHCHCH]* → (Cp)* + SiI*", "abbreviations": {"Cp": "cyclopentadienyl, C5H5"}, "face": "CoSi₂(110)", "about": "Part of a network of reactions for the thermal atomic layer deposition of CoSi2 on itself. The slab was cut from the crystal at rev-vdW-DF2's lattice (a = 5.349 Å), and is 7.6 Å thick, with its lowest 60% of atoms held and Co and Si outermost. In rev-vdW-DF2 its surface energy is 16% above that of the lowest face that was tried, (111), at chemical potentials midway between those of the film's equilibria with its two neighbouring solids. In rev-vdW-DF2's tests of this slab with Cl, CO and an adatom, a finer k-mesh than the energies' moved an energy of adsorption by up to 0.03 eV (1.8%), a wider cell (where the site was the same) by 0.02 eV (1.3%), and more held layers by 0.03 eV (1.8%), where the percentages are of those energies' mean size.", "method": "Plane-wave PAW DFT in our DFT code. rev-vdW-DF2 made the structures and vibrations, from starts that learned potentials proposed, and r²SCAN+rVV10, optB88-vdW and RPBE are single points on those structures. optB88-vdW is close kin to rev-vdW-DF2, so their agreement shows little, and RPBE has no dispersion, so it binds large fragments too weakly. A star marks what is adsorbed. Each fragment is alone in its cell on a clean face, where a film that grows is crowded and rough. Energies are electronic, with no zero-point energy unless they say so. The slab is Co30Si60, with its lowest 54 atoms held, in a cell of 1.21 nm² by 25 Å, with a dipole correction. Its k-mesh is 2×2 shifted for structures and 3×3 shifted for energies, which are extrapolated from a Gaussian smearing of 0.2 eV. Each energy had a search for lower electronic states. rev-vdW-DF2's also tested for a magnet, and the other methods have spin only where it found one. Wavenumbers are with the slab held still, so by the reduced mass the stretch of a bond to one of its atoms is too low, by up to about half where that atom is much the lighter. Reactants and products are each at their lowest found, and apart, from runs that aren't among those timed here. Atoms count as bonded within 1.22 times the sum of their covalent radii plus 0.1 Å, and hollows of different stacking aren't told apart.", "search": "The learned potential PET-MAD began 18 scans and 40 guesses with the bonds half made, and refined the lowest, which it also tried at 24 other places. Another learned potential climbed from 32 copies of the lowest tops. DFT tried 2 of the lowest paths, and a lower one may exist. Moves between sites and conformers are taken to be faster than the step. One calculator jumped between all these structures, which is the likely cause of any warning on its trajectory's energy.", "known_errors": ["Against 15 barriers of small molecules on Ru, Rh, Ir and NiAl, derived from measurements (three are those of functionals that match molecular beams, one of them RPBE), the mean absolute error was 0.41 eV (46% of the mean size) in rev-vdW-DF2, 0.50 (55%) in r²SCAN+rVV10, 0.35 (39%) in optB88-vdW and 0.16 (18%) in RPBE. On average rev-vdW-DF2 put the 7 from the gas 0.56 eV (77%) too low, the 5 splittings on the surface 0.29 eV (31%) too low and the 3 recombinations 0.28 eV (22%) too high. In rev-vdW-DF2, 29 differences between them of over 0.2 eV (0.87 on average) were 58% off, and 86% had the right sign. So rev-vdW-DF2 missed our pass mark (0.2 eV and 25%, with differences under 50% off and 85% right in sign). RPBE met it. Trends between faces are barely tested. No measured case had a halogen, a precursor or a large ligand, or was on Mo or a silicide.", "A random 162 steps were searched again on PET-MAD alone, about three times as hard and from another seed. In rev-vdW-DF2 its top was over 0.1 eV lower (about 14% of a typical barrier) in 24, and that much higher in 11. Only 10 of the lower ones were converged saddles that lead to the products, and those were at most 0.5 eV lower.", "As a test of the program alone, VASP made r²SCAN+rVV10 single points on the same structures for 1099 steps of smaller fragments without spin. Its barriers differed from our DFT code's by a mean 0.004 eV (0.6% of their mean size), and by at most 0.03."], "outcome": "The top is a saddle that was converged on DFT's forces, with a negative curvature along its mode. DFT relaxations from its two sides gave the structures before and after it. Those could stop at 0.05 eV/Å, so either may be a shelf and no true minimum.", "top_above_the_reactants_eV": {"rev-vdW-DF2": 0.67, "r²SCAN+rVV10": 0.8, "optB88-vdW": 0.64, "RPBE": 0.54, "range": "0.26 eV, 39% of their mean size (0.16 eV without RPBE)"}, "reaction_energy_eV": {"rev-vdW-DF2": -0.39, "r²SCAN+rVV10": -0.47, "optB88-vdW": -0.32, "RPBE": -0.61, "range": "0.29 eV, 65% of their mean size (0.15 eV without RPBE)", "signs": "agree"}, "rates": {"about": "By transition-state theory, at kT/h over the highest in free energy of the top and the two sides, with no tunnelling, diffusion or count of equivalent paths. Where two fragments meet, a constant is per site, and is to be multiplied by both coverages. The adsorbate's atoms vibrate harmonically on a rigid slab, with imaginary modes and those under 50 cm⁻¹ raised to that, which understates the entropy of what is loosely bound.", "°C": [200, 300, 400], "forward": {"rev-vdW-DF2_zero_point_change_to_the_top_eV": -0.05, "rev-vdW-DF2_prefactor_over_the_top_at_300_°C_per_s": "5.3e+13", "log10_rate_constant_per_s": {"rev-vdW-DF2": [6.9, 8.2, 9.1], "r²SCAN+rVV10": [5.6, 7.1, 8.2], "optB88-vdW": [7.2, 8.5, 9.3], "RPBE": [8.4, 9.4, 10.1], "range": [2.8, 2.3, 1.9], "range_without_RPBE": [1.6, 1.4, 1.1]}}, "backward": {"rev-vdW-DF2_zero_point_change_to_the_top_eV": -0.01, "rev-vdW-DF2_prefactor_over_the_top_at_300_°C_per_s": "4.8e+13", "log10_rate_constant_per_s": {"rev-vdW-DF2": [2.4, 4.4, 5.9], "r²SCAN+rVV10": [0.1, 2.6, 4.3], "optB88-vdW": [3.4, 5.2, 6.6], "RPBE": [1.4, 3.6, 5.2], "range": [3.3, 2.6, 2.3], "range_without_RPBE": [3.3, 2.6, 2.3]}}}, "in_rev-vdW-DF2": {"apart": {"cyclo[CH(SiI)CHCHCHCH]*": "Si to 1 Co and 2 Si; C to 1 Si (×2); C to 1 Co (×2)", "(Cp)*": "C to 1 Co; C to 1 Si (×3); C to 1 Co and 1 Si", "SiI*": "Si to 2 Co and 4 Si"}, "along_the_path": {"before": {"eV_against_the_top_on_the_structures_mesh": -0.37, "parting_Si2–C3_Å": 1.96, "bonded": "Si to 1 Co and 1 Si; C to 1 Si; C to 1 Co (×2)"}, "top": {"eV_against_the_top_on_the_structures_mesh": 0.0, "parting_Si2–C3_Å": 2.67, "bonded": "Si to 1 Co and 2 Si; C to 1 Si; C to 1 Co (×2)"}, "after": {"eV_against_the_top_on_the_structures_mesh": -0.94, "parting_Si2–C3_Å": 3.9, "bonded": "Si to 2 Co and 4 Si; C to 1 Si; C to 1 Co (×2)"}}, "at_the_top": {"bonds_to_the_slab_Å": {"Si2–Co(s)": [2.17], "Si2–Si(s)": [2.37, 2.78], "C5–Si(s)": [2.0], "C7–Co(s)": [2.14], "C9–Co(s)": [2.21]}, "own_bonds_Å": {"I1–Si2": 2.49, "C3–C5": 1.48, "C5–C7": 1.51, "C7–C9": 1.42, "C3–C11": 1.38, "C9–C11": 1.45}, "bader_charge_e": -0.49, "bader_charges_e": {"I1": -0.41, "Si2": 0.54, "C3": -0.1, "C5": -0.51, "C7": -0.15, "C9": -0.1, "C11": -0.04}, "work_function_eV": {"clean": 5.09, "with_it": 4.52}, "d_band_centre_of_the_bonded_atoms_when_clean_eV": -1.17, "largest_move_of_a_slab_atom_Å": 0.19, "wavenumbers_cm-1": "103i 23 38 101 111 113 126 199 214 288 310 439 531 610 734 741 775 796 834 878 900 935 964 1025 1042 1067 1214 1231 1333 1343 1460 2996 3034 3103 3116 3126", "structure_Å": "I1 0.00 0.00 3.69; Si2 1.36 -0.21 1.62; C3 3.66 -0.79 2.85; H4 3.35 0.13 3.34; C5 4.84 -0.88 1.96; H6 5.70 -0.25 2.23; C7 5.07 -2.37 1.81; H8 6.09 -2.75 1.78; C9 3.95 -3.04 2.38; H10 3.92 -4.09 2.64; C11 3.14 -2.05 3.06; H12 2.26 -2.28 3.66; Co(s) 2.45 0.63 -0.07; Si(s) 0.54 1.93 0.04; Si(s) 1.96 -1.82 -0.02; Si(s) 4.33 -0.71 0.04; Co(s) 3.88 -3.08 0.18"}}, "run_times": ["a search for a fragment's poses with the learned potential PET-MAD (102 atoms): 1,315 s on 16 vCPUs (Intel Xeon).", "a search for a step's saddles with the learned potential PET-MAD (102 atoms): 2,518 s on 16 vCPUs (AMD EPYC).", "rev-vdW-DF2 search for a saddle and its ends in our DFT code, with the learned potential PET-MAD choosing the steps, 2 runs (102 atoms): 560 to 728 s each on 16 vCPUs (Intel Xeon).", "rev-vdW-DF2 relaxation of a slab in our DFT code (90 atoms): 25 s on 16 vCPUs (AMD EPYC).", "rev-vdW-DF2 single point on a slab in our DFT code, with a search for lower electronic states, 3 runs (90 to 102 atoms): 59 to 470 s each on 16 vCPUs (AMD EPYC, Intel Xeon).", "r²SCAN+rVV10 single point on a slab in our DFT code, with a search for lower electronic states, 2 runs (90 to 102 atoms): 132 to 200 s each on 16 vCPUs (AMD EPYC).", "optB88-vdW single point on a slab in our DFT code, with a search for lower electronic states, 2 runs (90 to 102 atoms): 100 to 154 s each on 16 vCPUs (Intel Xeon).", "RPBE single point on a slab in our DFT code, with a search for lower electronic states, 2 runs (90 to 102 atoms): 38 to 44 s each on 16 vCPUs (AMD EPYC).", "searches for saddles and their ends with a learned potential, and not DFT (102 atoms): 29 s on one shared H100.", "rev-vdW-DF2 force constants of an adsorbate by finite differences in our DFT code, 2 runs (102 atoms): 772 to 989 s each on 16 vCPUs (Intel Xeon)."]}